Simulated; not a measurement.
{"formula": "VSF3", "space_group": "P2_1/c", "property": "lattice thermal conductivity", "of": {"temperature_K": 300}, "method": {"name": "the phonons' Boltzmann equation with three-phonon, four-phonon and isotope scattering but none by spins, and wave-like tunnelling between branches, on forces from r²SCAN+U", "program": "The DFT code, phono3py 4.13 and FourPhonon 1.3, with our own scripts for the force constants", "known_error": "In our test of r²SCAN near 300 K on 7 crystals with such strongly damped phonons, it was typically a factor of 1.4 from the measured value, and mostly too low. None of those was a metal or a magnet, or held hydrogen."}, "notes": ["The crystal is taken as perfectly ordered, and any mixing of its elements on one kind of site, as in a solid solution, would usually lower the conductivity, and greatly if their masses differ widely.", "The conductivity is a mean over directions, for the perfect lattice as it is at 0 K, whether or not that survives to this temperature.", "The force constants were fitted to the forces in 70 randomly displaced supercells, with Born charges found by perturbation theory with PBEsol+U, on the crystal as relaxed in that, with a U of 2.4 eV on V.", "The forces are those of the antiferromagnetic state that was calculated, at 0 K. Heat that the spins carry is left out, and so is their scattering of phonons. That scattering would lower the lattice's part, above all where the spins are disordered. In our test at 300 K, MnF₂, MnO and MnTe, and NiO and Fe₂O₃ with a U, came out at 0.7 to 1.4 times their measured conductivities, but Cr₂O₃ at 3.4 times.", "The strongest bonds set the cubic forces' share, which says little of a loosely held atom.", "The carriers' medians are weighted by the heat that each mode carries, and that of the free path needn't be the product of the other two. These medians follow whichever modes still carry the heat, so more scattering can raise them.", "Branches are counted from the lowest at each wavevector.", "The phonons' mesh has 315 wavevectors, and a listed mode's share of the heat is that of all its equivalent wavevectors together. The modes nearest Γ also stand for the longer waves that the mesh misses, so their shares, and those of the lowest frequencies, depend on the mesh. The four-phonon rates are sampled at random, so the lifetime and share of a mode that is scattered mostly that way can be far off.", "Tunnelling between branches is in the conductivity, and is left out of the shares of the heat and of the medians.", "An element's sites are numbered in the order in which the structure lists them.", "The heat capacity and the diffusivity too are the vibrations' alone.", "Wavevectors q are in the reciprocal axes of the conventional cell.", "The remaining notes are on the crystal's structure and ground state.", "In our tests on five chlorides and bromides, the gap in r²SCAN with a U was up to 1.5 eV too narrow. We have tested no fluoride, whose gap may be several eV too narrow.", "r²SCAN+U can choose the wrong magnetic order, or give one to a crystal that really has none."], "caution": "Some of these results are doubtful; see the notes after them.", "structure": {"cell": {"a": 6.024, "b": 5.173, "c": 9.86, "beta": 105.87}, "sites": [["V", "4e", 0.1365, 0.1208, 0.393], ["S", "4e", 0.4147, 0.077, 0.0576], ["F", "4e", 0.0645, 0.1033, 0.7629], ["F", "4e", 0.1306, 0.6713, 0.0269], ["F", "4e", 0.3846, -0.0065, 0.3477]], "relaxed_in": "r²SCAN+U (U = 1 eV on V)", "starting_structure": "a calculated one from the Open Quantum Materials Database"}, "values": {"conductivity_W_per_m_K": 1.8, "conductivity_by_axis_W_per_m_K": {"a": 1.3, "b": 2.0, "c": 1.9}, "principal_conductivities_W_per_m_K": [1.3, 2.0, 2.0], "isotopically_pure_conductivity_W_per_m_K": 1.8, "conductivity_in_100_nm_grains_W_per_m_K": 1.5, "conductivity_by_axis_within_one_100_nm_grain_W_per_m_K": {"a": 1.1, "b": 1.8, "c": 1.6}, "frequency_below_which_heat_is_carried_in_100_nm_grains_cm-1": {"50%": 52, "90%": 190}, "percent_of_heat_by_the_lowest_three_branches_in_100_nm_grains": 61, "lattice_thermal_diffusivity_mm2_per_s": 0.75, "isochoric_heat_capacity_MJ_per_m3_K": 2.35, "heat_carriers": {"median_free_path_nm": 9.4, "median_speed_km_per_s": 2.3, "median_lifetime_ps": 4.1, "percent_of_heat_capacity_that_carries_half_the_heat": 0.95}, "frequency_below_which_heat_is_carried_cm-1": {"50%": 46, "90%": 172}, "percent_of_heat_by_frequency_cm-1": {"0 to 50": 55, "50 to 100": 24, "100 to 150": 8, "150 to 200": 5, "200 to 250": 3, "250 to 300": 1, "over 300": 4}, "percent_of_heat_by_branch": {"1": 24, "2": 24, "3": 19, "4": 4, "5": 4, "6": 2, "7 to 60": 23}, "modes_that_carry_the_most_heat": [{"branch": 3, "at": "q = (0, 0, 1/5)", "equivalent_wavevectors": 2, "frequency_cm-1": 33, "speed_km_per_s": 4.8, "lifetime_ps": 13, "percent_of_heat": 3.4}, {"branch": 2, "at": "q = (0, 0, 1/5)", "equivalent_wavevectors": 2, "frequency_cm-1": 19, "speed_km_per_s": 3.0, "lifetime_ps": 30, "percent_of_heat": 3.0}, {"branch": 1, "at": "q = (1/7, 0, 0)", "equivalent_wavevectors": 2, "frequency_cm-1": 15, "speed_km_per_s": 2.8, "lifetime_ps": 28, "percent_of_heat": 2.9}, {"branch": 1, "at": "q = (0, 1/9, 0)", "equivalent_wavevectors": 2, "frequency_cm-1": 18, "speed_km_per_s": 2.5, "lifetime_ps": 37, "percent_of_heat": 2.6}, {"branch": 2, "at": "q = (1/7, 1/9, 0)", "equivalent_wavevectors": 4, "frequency_cm-1": 24, "speed_km_per_s": 2.5, "lifetime_ps": 18, "percent_of_heat": 2.5}, {"branch": 3, "at": "q = (0, 1/9, 1/5)", "equivalent_wavevectors": 4, "frequency_cm-1": 47, "speed_km_per_s": 4.3, "lifetime_ps": 6.7, "percent_of_heat": 2.4}, {"branch": 3, "at": "q = (0, 1/9, 0)", "equivalent_wavevectors": 2, "frequency_cm-1": 33, "speed_km_per_s": 4.5, "lifetime_ps": 9.6, "percent_of_heat": 2.2}, {"branch": 1, "at": "q = (0, 0, 1/5)", "equivalent_wavevectors": 2, "frequency_cm-1": 19, "speed_km_per_s": 2.8, "lifetime_ps": 25, "percent_of_heat": 2.1}], "heat_capacity_weighted_anharmonic_linewidth_percent_of_frequency": 4.1, "cubic_forces_at_classical_thermal_displacements_percent_of_harmonic": 19, "four_phonon_percent_of_heat_carrying_phonons_scattering": 16, "tunnelling_percent_of_conductivity": 24}, "ground_state": {"method": "r²SCAN+U", "program": "dft", "energy_above_hull_meV_per_atom": 275, "magnetic_order": "antiferromagnetic"}, "notes_on_the_results": {"notes": ["The direction of the lowest principal value lies 6° from a.", "The conductivity would be 16% higher without four-phonon scattering, and unchanged in the relaxation-time approximation.", "Our own correction for the longest sound waves, which phono3py's mesh samples poorly, gives 12% of the conductivity.", "The grains' walls are taken to scatter every phonon. The conductivity in grains includes 0.42 W/(m K) of tunnelling, which was calculated again with the walls' scattering added to the modes' widths. The values by axis within one grain include tunnelling.", "Tunnelling isn't calculated again for the mean values without four-phonon scattering and with one isotope of each element, but is held at 0.42 W/(m K).", "By the fitted force constants, the lowest optical mode at Γ is 75 cm⁻¹, with 71% of its kinetic energy on F (53% on F1 and 11% on F2) and 26% on V; and the lowest mode of the waves that double the cell, at q = (1/2, 0, 0), is 23 cm⁻¹, moving the atoms mostly along c, with 54% of its kinetic energy on F (29% on F1 and 20% on F2) and 39% on V. Under 40 cm⁻¹ the fit can be off by tens of cm⁻¹, and can hide a weak instability. A mode can be low because its atoms are heavy, so these shares needn't show which atom is held most loosely.", "At 300 K its phonons are strongly damped. Heat then also shifts their frequencies, which is left out, and can change the value by a third or more.", "A separate calculation of its harmonic spectrum, by frozen waves, found no imaginary mode at its own wavevectors.", "The remaining notes are on the crystal's structure and ground state.", "The crystal's relaxation moved far from the starting structure."]}, "run_times": {"this_property": ["Drawing of randomly displaced supercells: 2 s on 4 vCPUs (AMD EPYC).", "r²SCAN+U single point, 74 runs (spin-polarised): from 25 s (80 atoms, 4 k-points) to 5.0 min (100 atoms, 4 k-points) on 16 vCPUs, summing to 89 min.", "PBEsol+U single point, 4 runs (20 atoms, spin-polarised): from 13 s (18 k-points, light settings) to 21 s (36 k-points) on 4 vCPUs (AMD EPYC), summing to 66 s.", "PBEsol+U single point (20 atoms, 140 k-points, spin-polarised): 18 s on 16 vCPUs (AMD EPYC).", "PBEsol+U search for the lowest filling of the orbitals, 2 runs (20 atoms, 12 k-points, spin-polarised, light settings): 16 to 73 s each on 4 vCPUs (AMD EPYC).", "PBEsol+U relaxation (20 atoms, 72 k-points, spin-polarised, 8 steps): 28 s on 16 vCPUs (AMD EPYC).", "PBEsol+U single point with band energies, 2 runs (20 atoms, 140 k-points, spin-polarised): 29 s (bands at 34 k-points) and 36 s (bands at 94 k-points) on 16 vCPUs (AMD EPYC).", "PBEsol+U DFPT permittivity and Born charges with their ground state (20 atoms, 90 k-points, further k-points of its own for the field's response, spin-polarised): 79 s on 16 vCPUs (AMD EPYC).", "phono3py and FourPhonon, phonon Boltzmann transport with three-phonon scattering and randomly sampled four-phonon processes, after a fit of force constants to given forces (20 atoms, 315 three-phonon q-points): 5.1 min on 16 vCPUs (AMD EPYC).", "Together these used 26 vCPU-hours."]}}